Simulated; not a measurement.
{"material": "amorphous Y₀.₆Zn₀.₄O₁.₃ on InAs", "family": "amorphous insulators on silicon, germanium and other cubic channels", "design": {"channel": "InAs", "host": "Y", "guest": "Zn", "share": 0.4, "nitrogen": 0}, "what": "band alignment of amorphous Y₀.₆Zn₀.₄O₁.₃ and InAs(001), as the mean of 10 stacks", "method": "A stack is periodic, with two abrupt interfaces on InAs(001), and has no native oxide, interlayer, hydrogen or fixed charge. Both of the channel's faces end in In. The insulator has just enough extra anions to take the electrons of the faces' cut bonds. The insulator was melted and quenched between the faces by the learned potential PET-MAD, with every mass set to 25 u, under restraints that keep the channel whole, its back bonds free of anions, the anions apart and the film unpolarised. Then r²SCAN relaxed it for up to about eight steps at one k-point, with the channel's inner planes held, and lined up the two sides by the potentials at their atoms. The insulator's edges are medians over 6 cells of the glass alone, which PET-MAD quenched and r²SCAN relaxed. They are from PBE0 with 1/ε∞ of exact exchange, in one snapshot of PET-MAD's zero-point and 300 K vibrations. The channel's edges are HSE06's at r²SCAN's lattice, with the valence edge raised as spin–orbit coupling raises r²SCAN's. The code is our DFT code, but for the channel's lattice and spin–orbit shift and the glass's ε∞, which are VASP's. The optical permittivity is from r²SCAN in VASP.", "check_against_measurements": {"summary": "This method failed its check, against internal photoemission from one group on 12 channels and photoemission from seven groups on silicon. Between channels, a change in the insulator's conduction edge over the channel's valence edge was 0.68 eV off (root mean square), where 0.5 was allowed and predicting no change gives 0.70. A change of insulator was 0.69 eV off for electrons, against 0.64, and 0.87 for holes, against 0.92. Without silica, both were about twice as far off as predicting no change. Against internal photoemission, the conduction edges of insulators other than silica lay 0.5 eV too low on silicon, on average, and 0.5 eV too high on germanium. Barriers for holes were 0.7 eV too high on average, and Al₂O₃'s and HfO₂'s on silicon 0.9 to 2.3 eV too high. Nine of the alloy channels weren't compared, SiGe among them. The channel's gap, which the barrier for electrons subtracts, is unchecked, as are the density, the permittivity and the bonds.", "properties": {}}, "caveats": ["The potential feels no long-range field, and it sets where the ions near the interface end up, and so the interface's dipole. Melting eight pairs again in r²SCAN moved their mean barriers by up to 0.7 eV, and the standard errors leave that out.", "A stack has a gap if r²SCAN gives it over 0.3 eV at its one k-point. The others are averaged in, and the mean is unsound if they are the majority.", "By our own rule, a cell is partly crystallised if its cations' strongest Bragg peak is over half a perfect crystal's. Glassy ones have 0.15 to 0.4 of it, and some lie between.", "The hybrid's gaps of these glasses can miss those of real films by about 2 eV either way. Silica's is 9.9 eV against a measured 8.9 (Afanas'ev and Stesmans, 2000)."], "percent_of_stacks_with_a_gap": 100.0, "channel_gap_ev": 0.236, "values": {"electron_barrier_ev": 2.36, "hole_barrier_ev": 2.172, "insulator_gap_ev": 4.768, "density_g_cm3": 5.097, "optical_permittivity": 3.816}, "standard_errors_of_sampling": {"electron_barrier_ev": 0.083, "hole_barrier_ev": 0.1, "insulator_gap_ev": 0.074, "density_g_cm3": 0.052, "optical_permittivity": 0.042}, "standard_deviation_between_stacks_ev": 0.232, "with_the_glass_edges_from": {"r2scan": {"electron_barrier_ev": 1.773, "hole_barrier_ev": 1.019}, "hse06": {"electron_barrier_ev": 2.088, "hole_barrier_ev": 1.827}, "dielectric_dependent_pbe0_at_rest": {"electron_barrier_ev": 2.466, "hole_barrier_ev": 2.316}}, "partly_crystallised_but_counted_with_the_rest": {"stacks": "0 of 10", "cells_of_the_glass": "0 of 6"}, "definitions": "The barrier for holes is the channel's valence edge less the insulator's, and that for electrons is the insulator's conduction edge less the channel's. By our own rule, the glass's valence edge passes over one filled level for every 20 anions, which in oxides usually puts it 0.2 to 0.7 eV under the highest, and with nitrogen can put it further. Its conduction edge passes over up to as many empty levels that are spread over fewer than ten atoms.", "run_times": ["r²SCAN and HSE06 on the channel's crystal in our DFT code (8 atoms): 52 s on 16 vCPUs (AMD EPYC).", "melt, quench and vibrations of the glass with PET-MAD, 6 runs (108 atoms): 1,004 to 2,085 s each on 4 vCPUs (AMD EPYC, Intel Xeon).", "r²SCAN relaxation of the glass in our DFT code, 6 runs (108 atoms): 96 to 757 s each on 16 vCPUs (AMD EPYC, Intel Xeon).", "levels of the glass in our DFT code, once with HSE06 and twice with dielectric-dependent PBE0, 6 runs (108 atoms): 250 to 491 s each on 16 vCPUs (AMD EPYC, Intel Xeon).", "melt and quench of the insulator on the channel with PET-MAD, 10 runs (261 atoms): 808 to 1,830 s each on 16 vCPUs (AMD EPYC, Intel Xeon).", "r²SCAN relaxation of the stack in our DFT code, 10 runs (261 atoms): 241 to 1,150 s each on 16 vCPUs (AMD EPYC, Intel Xeon)."]}